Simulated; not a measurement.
{"formula": "SrGe", "space_group": "Cmcm", "property": "surface energy and work function", "of": {"face": "(0 0 1)", "termination": "SrGe, with SrGe at 2.10 Å beneath it as cut"}, "method": {"name": "r²SCAN on a slab", "program": "dft", "known_error": "In our r²SCAN tests, work functions were 0.2 eV too low on average and up to 0.7 (37 faces of 16 crystals), and five elements' mean surface energies within 21% of measurement; compounds' are untested."}, "notes": ["The surface stress is rough: in our test on one face of a metal, it went from 0.8 to 1.9 N/m with the mesh and the thickness.", "The slab is bare and stoichiometric. A learned potential (PET-OMat) chose its cut and starting positions, from which r²SCAN relaxed it. A reconstruction may have been missed, and no other thickness was tried."], "caution": "The crystal's structure or ground state is in some doubt; see the notes after the results.", "structure": {"cell": {"a": 4.829, "b": 11.385, "c": 4.19}, "sites": [["Sr", "4c", 0, 0.1364, 0.25], ["Ge", "4c", 0, 0.4297, 0.25]], "relaxed_in": "r²SCAN", "starting_structure": "a measured one from the Crystallography Open Database", "slab": {"atoms": 16, "thickness_A": 16.8, "surface_cell": {"a": 4.83, "b": 6.18, "gamma": 67.0}}}, "values": {"surface_energy_J_per_m2": 0.56, "work_function_eV": 2.79, "tensile_surface_stress_averaged_over_directions_N_per_m": 1.4, "outer_atoms_move_out_from_slab_middle_A": {"Sr": 0.24, "Ge": -0.02}}, "ground_state": {"method": "r²SCAN", "program": "dft", "energy_above_hull_meV_per_atom": 0, "magnetic_order": "none"}, "notes_on_the_results": {"notes": ["The cut breaks 14.6 Sr–Ge (3.28 Å), 10.9 Sr–Sr (3.75 to 4.11 Å) and 3.6 Ge–Ge (2.64 Å) bonds per nm², for the two new faces together.", "Another cut of this face gives 0.68 J/m².", "The remaining notes are on the crystal's structure and ground state.", "Learned potentials relaxed some other structures of this formula and put them higher, and DFT didn't calculate them, so one may still be lower."]}, "run_times": {"this_property": ["The learned potential PET-OMat, first guess at the structure, which DFT may not use (4 atoms): 8 s on 4 vCPUs (Intel Xeon).", "The learned potential PET-OMat, screening and relaxations of candidate slabs, 3 runs (at most 112 atoms): from 18 s (1 face) to 56 s (12 faces) on 16 vCPUs (Intel Xeon), summing to 95 s.", "r²SCAN relaxation in a fixed cell, 4 runs (cell with vacuum): from 14 s (12 atoms, 72 k-points, 4 steps) to 1.8 min (32 atoms, 24 k-points, 5 steps) on 16 vCPUs (AMD EPYC), summing to 2.8 min.", "r²SCAN single point, 5 runs: from 14 s (12 atoms, 156 k-points, cell with vacuum) to 2.2 min (32 atoms, 54 k-points, cell with vacuum) on 16 vCPUs (AMD EPYC), summing to 3.5 min.", "r²SCAN single point, 3 runs (4 atoms): from 21 s (1,872 k-points) to 29 s (1,755 k-points) on 4 vCPUs (AMD EPYC), summing to 74 s.", "Together these used 2.2 vCPU-hours.", "These runs were for 4 cuts of its faces together."]}}